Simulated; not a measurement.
{"formula": "Ba3Sr7Ca2", "space_group": "P2/m", "property": "relaxed structure and formation energy", "method": {"name": "r²SCAN", "program": "dft", "known_error": "On alloys and other crystals with few anions or none in our tests, it missed measured formation enthalpies by 0.05 eV per atom and volumes by 1.5% on average. Its competing phases and elements may have used any of our builds. Put on one zero, their energies agreed within 0.13 meV per atom in nine of ten, but about one magnetic run in fifty ended in another state."}, "notes": ["A learned potential took the relaxation's first steps, and DFT finished it. No distortion of lower symmetry was looked for, except any that an order of spins or orbitals brings, so the crystal may be unstable against one.", "The hull is built from a list of measured and predicted phases of these elements, in the same method. Most of those were relaxed by a learned potential and then loosely by DFT, which in a few left the potential's cell as it was.", "The states at the Fermi level are averaged over about 0.1 eV.", "A label such as Ba1 counts that element's sites, in the structure's order.", "The formation energy is relative to bcc Ba, fcc Sr (ferromagnetic in r²SCAN, unlike the real metal; the moments lower that metal by about 8 meV per Sr atom) and fcc Ca.", "Our list of phases has no other structure of this formula, so none was compared."], "caution": "Some of these results are doubtful; see the notes after them.", "values": {"formation_energy_eV_per_atom": 0.05, "energy_above_hull_meV_per_atom": 63, "cohesive_energy_eV_per_atom": 1.85, "band_gap_eV": 0.0, "states_at_fermi_level_per_eV_per_atom": 0.83, "unenhanced_sommerfeld_coefficient_mJ_per_K2_per_mol_of_atoms": 1.96, "density_g_per_cm3": 2.65, "volume_Å3_per_atom": 57.72, "magnetic_order": "ferromagnetic", "kind_of_order_is_decided_in_this_method": true, "net_moment_μB_per_formula_unit": 0.08, "dimensions_of_bonding": 3, "is_polar": false, "nearest_neighbours_Å": {"Sr–Ca": 3.8, "Sr–Sr": 3.96, "Ba–Sr": 4.14, "Ba–Ba": 4.3}, "neighbours": {"Ba1": "10 Sr (4 at 4.14, 4 at 4.16 and 2 at 4.73 Å) and 2 Ba at 4.30 Å [cuboctahedron]", "Ba2": "2 Ba at 4.30 Å, 4 Ca (2 at 4.39 and 2 at 4.46 Å) and 8 Sr at 4.58 to 4.77 Å", "Sr1": "4 Ba at 4.16 Å and 8 Sr (2 at 4.19, 2 at 4.30 and 4 at 4.69 Å) [cuboctahedron]", "Sr2": "1 Ca at 3.80 Å, 4 Sr (1 at 3.96, 1 at 3.98 and 2 at 4.30 Å) and 6 Ba (2 at 4.58, 2 at 4.72 and 2 at 4.77 Å)", "Sr3": "8 Sr (4 at 4.21, 2 at 4.30 and 2 at 4.69 Å), 2 Ca at 4.42 and 4.43 Å and 3 Ba (2 at 4.65 and 1 at 4.73 Å)", "Sr4": "2 Ca at 3.91 Å, 2 Ba at 4.14 Å and 7 Sr (1 at 4.19, 4 at 4.21 and 2 at 4.30 Å)", "Ca": "5 Sr (3 at 3.80 to 3.91 and 2 at 4.42 to 4.43 Å), 2 Ca at 4.30 Å and 4 Ba (2 at 4.39 and 2 at 4.46 Å)"}, "lowest_mixture_of_other_formulas": [{"formula": "BaSr", "space_group": "C2/m", "share_of_atoms": 0.5, "formation_energy_eV_per_atom": -0.016, "structure_is_by_analogy": true}, {"formula": "Sr2Ca", "space_group": "P-3m1", "share_of_atoms": 0.5, "formation_energy_eV_per_atom": -0.01, "structure_is_from": "our own calculations"}], "energy_above_that_mixture_meV_per_atom": 63}, "structure": {"cell": {"a": 7.122, "b": 4.297, "c": 22.665, "beta": 93.15}, "sites": [["Ba", "1a", 0, 0, 0], ["Ba", "2n", 0.2787, 0.5, 0.64], ["Sr", "1e", 0.5, 0.5, 0], ["Sr", "2m", 0.2438, 0, 0.4613], ["Sr", "2m", 0.3176, 0, 0.8222], ["Sr", "2n", 0.1767, 0.5, 0.149], ["Ca", "2m", 0.2033, 0, 0.2935]], "relaxed_in": "r²SCAN", "before_relaxation": {"source": "a calculated one from the Alexandria database", "space_group": "P2/m", "cell": {"a": 6.898, "b": 4.312, "c": 22.789, "beta": 98.22}, "sites": [["Ba", "1a", 0, 0, 0], ["Ba", "2n", 0.3169, 0.5, 0.6398], ["Sr", "1e", 0.5, 0.5, 0], ["Sr", "2m", 0.2299, 0, 0.4575], ["Sr", "2m", 0.4036, 0, 0.8234], ["Sr", "2n", 0.0822, 0.5, 0.1463], ["Ca", "2m", 0.1492, 0, 0.289]]}}, "notes_on_the_results": {"notes": ["The crystal's relaxation moved far from the starting structure.", "DFT often gives a metal weak moments that the real one lacks, so this one's may not be real."]}, "run_times": {"relaxation_and_ground_state": ["The learned potential PET-MAD, first guess at the structure, which DFT may not use (12 atoms): 10 s on 4 vCPUs (Intel Xeon).", "r²SCAN single point, 2 runs (12 atoms): 12 s (48 k-points, light settings) and 98 s (18 k-points, spin-polarised) on 4 vCPUs.", "r²SCAN single point, 13 runs (spin-polarised, light settings): from 20 s (12 atoms, 70 k-points) to 8.5 min (48 atoms, 18 k-points) on 16 vCPUs, summing to 17 min.", "r²SCAN relaxation, 5 runs (spin-polarised): from 38 s (12 atoms, 60 k-points, 2 steps) to 12 min (24 atoms, 72 k-points, 4 steps) on 16 vCPUs, summing to 21 min.", "r²SCAN single point with band energies (12 atoms, 140 k-points, bands at 114 k-points, spin-polarised): 2.0 min on 16 vCPUs (Intel Xeon).", "Together these used 11 vCPU-hours."]}}